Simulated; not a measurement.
{"formula": "ScO", "space_group": "R-3m", "property": "band gap", "method": {"name": "HSE06, without phonons or spin–orbit coupling", "program": "dft", "known_error": "In our tests HSE06 closed several narrow gaps, of up to 0.3 eV, and an optical one of 0.75 eV. A zero can also be false where the real crystal has a lower symmetry."}, "notes": ["The calculation keeps the crystal's symmetry, so it could miss a gap that needs orbitals or charges to order, or atoms to pair."], "caution": "The crystal's structure or ground state is in some doubt; see the notes after the results.", "values": {"band_gap_eV": 0.0}, "structure": {"cell": {"a": 3.291, "c": 18.194}, "sites": [["Sc", "3a", 0, 0, 0], ["Sc", "3b", 0, 0, 0.5], ["O", "6c", 0, 0, 0.1117]], "relaxed_in": "r²SCAN", "starting_structure": "a calculated one from the Alexandria database"}, "ground_state": {"method": "r²SCAN", "program": "dft", "energy_above_hull_meV_per_atom": 100, "band_gap_eV": 0.0, "magnetic_order": "none"}, "notes_on_the_results": {"notes": ["The valence and conduction bands overlap, by at least 0.18 eV.", "The remaining notes are on the crystal's structure and ground state.", "The ground state's bands, in r²SCAN, touch or overlap only slightly, and that functional can close a real gap."]}, "run_times": {"this_property": ["HSE06 single point with band energies (4 atoms, 256 k-points, bands at 9 k-points): 8 s on 16 vCPUs (AMD EPYC)."]}}